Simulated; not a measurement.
{"material": "amorphous As₃₂Se₃₉Te₂₉", "nominal_atomic_percent": {"As": 32.0, "Se": 39.0, "Te": 29.0}, "how_its_cells_were_made": "A learned potential (a NEP) cooled 6 melts of about 100 atoms (starting temperature 1200 K) at 0.7 K/ps, under 0.3 GPa, and another, PET-MAD, annealed them. VASP, in r²SCAN+rVV10 without spin, then relaxed each glass's atoms and volume at 0 K. The melts were cooled under a load, which was chosen to bring six trial glasses near their measured densities. So fast a quench leaves more disorder than a real glass has, and the composition may really crystallise or unmix.", "cell": "Number 2 of 6. One cell's values scatter about the glass's.", "atoms_in_the_cell": {"As": 32, "Se": 39, "Te": 29}, "structure": {"method": "A learned potential's quench, last relaxed in r²SCAN+rVV10 by our DFT code.", "cubic_cell_side_angstrom": 14.577, "positions_angstrom": {"As": [[14.24, 1.26, 11.65], [4.36, 4.46, 12.85], [9.71, 4.61, 11.57], [1.52, 4.26, 10.32], [1.83, 14.02, 3.65], [4.44, 2.11, 0.72], [4.45, 13.31, 1.0], [11.9, 13.12, 6.7], [9.21, 7.91, 13.03], [10.89, 3.31, 8.25], [10.01, 12.14, 3.88], [4.64, 4.99, 4.4], [6.42, 6.86, 11.54], [1.44, 2.93, 5.27], [3.89, 9.87, 1.83], [9.47, 9.98, 1.08], [12.32, 9.89, 3.42], [6.73, 13.63, 12.32], [7.69, 6.95, 4.85], [8.71, 13.27, 8.79], [8.33, 0.22, 5.63], [3.34, 10.94, 8.22], [13.88, 5.69, 5.97], [5.47, 8.71, 6.7], [1.62, 8.32, 12.27], [11.51, 5.91, 5.26], [2.46, 12.36, 6.42], [10.68, 10.84, 9.37], [7.1, 9.72, 8.9], [6.52, 6.48, 7.02], [2.63, 14.37, 9.52], [6.13, 10.2, 13.61]], "Se": [[8.52, 3.19, 8.68], [6.17, 9.22, 1.23], [4.78, 11.74, 6.45], [8.23, 7.64, 8.31], [3.31, 6.98, 3.92], [4.49, 14.41, 12.84], [1.36, 2.09, 13.09], [6.03, 3.66, 14.44], [8.02, 0.9, 13.19], [6.98, 14.38, 7.6], [10.27, 8.69, 2.98], [8.77, 10.09, 10.7], [10.62, 5.65, 7.48], [7.72, 12.99, 4.15], [6.94, 2.04, 4.87], [13.93, 3.35, 6.51], [3.83, 12.34, 10.1], [1.35, 7.93, 9.82], [7.17, 12.3, 14.27], [6.52, 9.07, 4.59], [5.93, 4.65, 10.82], [0.43, 6.49, 13.15], [0.19, 1.19, 4.18], [2.63, 4.83, 8.23], [12.02, 9.01, 5.66], [11.02, 9.25, 13.99], [10.74, 14.55, 8.27], [10.75, 6.77, 11.6], [0.37, 2.3, 9.52], [0.09, 12.33, 3.63], [10.38, 12.19, 1.51], [4.64, 6.8, 13.24], [4.38, 11.96, 3.0], [5.8, 0.59, 1.94], [8.53, 6.1, 14.53], [11.94, 8.81, 9.03], [0.95, 13.78, 11.33], [6.61, 5.55, 3.19], [11.69, 3.66, 10.52]], "Te": [[2.11, 5.48, 0.36], [14.46, 3.34, 0.33], [5.01, 8.54, 10.12], [10.04, 4.05, 14.18], [12.34, 5.03, 2.0], [13.81, 9.74, 7.42], [3.16, 1.23, 6.46], [14.29, 14.12, 7.33], [0.15, 5.57, 3.49], [8.49, 3.69, 6.07], [1.36, 10.43, 4.9], [9.28, 11.25, 7.12], [4.36, 1.4, 10.71], [13.18, 13.79, 14.12], [14.2, 10.05, 12.46], [10.98, 3.62, 4.0], [2.97, 7.83, 6.28], [11.49, 14.26, 4.34], [2.0, 14.46, 1.09], [14.3, 8.56, 2.14], [14.25, 12.25, 9.44], [12.16, 1.46, 0.69], [3.52, 10.7, 13.95], [4.5, 3.15, 8.0], [9.97, 0.52, 11.6], [0.25, 10.8, 0.49], [3.26, 3.53, 2.66], [11.08, 12.8, 12.49], [14.24, 6.06, 9.68]]}}, "density": {"method": "The volume that VASP's r²SCAN+rVV10 gave after the learned potential's quench.", "known_error": "It was about 4% under the measured density in 32 chalcogenide glasses and films.", "g_per_cm3": 4.92}, "thermal_conductivity": {"method": "Calculated by the harmonic theory of Allen and Feldman, in r²SCAN+rVV10 without spin, by our plane-wave PAW DFT code. That relaxed the cell's atoms again at its volume, to 0.003 eV/Å, and found its force constants by perturbation theory, at 300 eV and Γ. They were interpolated to 4×4×4 wavevectors, with the long-ranged forces of the Born charges. A mode's diffusivity sums its couplings to the others by the heat flux, and we gave that sum's delta function a Gaussian's standard deviation of 0.32 meV, which is four spacings of the lower half of the modes. The modes have Bose–Einstein statistics, and the structure is frozen at every temperature. Anharmonicity, the long free paths of sound waves, any electrons' heat and a film's interfaces are left out.", "known_error": "It usually reads low, and it failed its check on changes. For about 35 chalcogenide glasses and films at room temperature, it gave a median of about 0.75 of the measured value, and 0.6 to 1.15 for eight in ten. Most bulk selenides read about 0.7, as did Ge₂Sb₂Te₅, the best-measured film, while one laboratory's films and two Te-rich glasses mostly read high. It followed the changes among bulk Ge–Ga–Se glasses, but among like tellurides it did worse than assuming none. Other temperatures are unchecked, and many such glasses soften or crystallise below 600 K.", "cautions": ["Some of these results are doubtful; see the notes after them."], "at_300_k_w_per_m_k": 0.14, "along_x_y_and_z_at_300_k_w_per_m_k": [0.115, 0.153, 0.152], "by_temperature_w_per_m_k": {"100 K": 0.13, "150 K": 0.136, "200 K": 0.138, "250 K": 0.139, "300 K": 0.14, "400 K": 0.141, "500 K": 0.141, "600 K": 0.141}, "notes_on_the_results": {"cautions": ["In this cell, some interpolated modes away from Γ are imaginary, and are left out."]}}, "dielectric_response": {"method": "Perturbation theory in r²SCAN+rVV10 by our DFT code, on one shifted k-point, with the ions' part from the harmonic modes at Γ. One soft mode can dominate that part in a cell.", "known_error": "These weren't checked against measurements, and defect levels in a quenched cell's gap can inflate them. In 99 chalcogenide cells the electronic constant was a median 6% above that of a method in VASP, and the static one 9%. In this cell, the program warned that the k-points may be too few for this response.", "electronic_dielectric_constant": 11.8, "static_dielectric_constant": 20.1, "mean_born_charges_e": {"As": 1.65, "Se": -1.3, "Te": -0.08}}, "run_times": ["r²SCAN+rVV10 relaxation, perturbation theory with a field and Allen–Feldman sums in our DFT code (100 atoms): 1,311 s on 16 vCPUs (AMD EPYC)."]}